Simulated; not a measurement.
{"formula": "AsTeSe", "space_group": "C2/m", "property": "point defect", "of": {"defect": "As vacancy"}, "method": {"name": "DD-RSH-CAM supercell at one k-point, with the atoms held where r²SCAN+rVV10 left them after a search in PBEsol, and corrected for its size", "program": "VASP 6.6.1, with our DFT code for the band gap and the permittivities, and pydefect 0.10.1 for the correction", "known_error": "This sort of defect wasn't checked systematically, but donors' levels deeper than 0.1 eV were 0.4 eV from measured ones on average, and anion vacancies' 0.2 eV."}, "notes": ["Those differ slightly, which adds to the error of any difference between the runs, and can by itself fail a check.", "The remaining notes are on the crystal's structure and ground state.", "The ground state's two gaps alone don't show whether spin–orbit coupling has inverted the bands.", "With spin–orbit coupling a gap in r²SCAN+rVV10 is usually too narrow, unless the bands are inverted, so it needn't be nearer the real one than the gap without."], "caution": "Some of these results are doubtful; see the notes after them.", "structure": {"cell": {"a": 11.079, "b": 3.993, "c": 7.98, "beta": 106.28}, "sites": [["As", "4i", 0.1272, 0, 0.3415], ["Te", "4i", 0.373, 0, 0.9167], ["Se", "4i", 0.3496, 0, 0.4028]], "relaxed_in": "r²SCAN+rVV10", "starting_structure": "a calculated one from the Alexandria database"}, "values": {"host_band_gap_eV": 0.5}, "ground_state": {"method": "r²SCAN+rVV10", "program": "our DFT code", "energy_above_hull_meV_per_atom": 38, "magnetic_order": "none"}, "notes_on_the_results": {"notes": ["Charges from +3 to −3 were calculated, in a supercell of 48 atoms whose images lie 11.3 Å apart. There, at one mean-value k-point, away from Γ, VASP relaxed 17 defect structures with PBEsol, and then, with r²SCAN+rVV10, the best at each charge that the defect held. A relaxation stops, often at its first step in the second functional, once it is predicted to gain under 4 meV more in the first or 8 meV in the second, and that gain is counted. One that runs out of steps may have up to 50 meV left. The size correction (after Kumagai and Oba) uses a static permittivity taken as 8 to over 200 by axis. In our DFT code's perturbation theory with r²SCAN a polar vibration is imaginary, at 49i cm⁻¹, perhaps only for want of k-points, and that vibration is taken as real and very soft. That functional gives this crystal a direct gap of only 0.35 eV, so the permittivity is a rough one, from a coarse k-mesh that avoids the points of high symmetry.", "VASP then ran DD-RSH-CAM on three of the defect's structures and on the perfect cell, with the atoms held. Those are the states that were stable in r²SCAN or might become so, and the hybrid hasn't tested any other charge. The valence-band top is the perfect cell's highest level, moved by r²SCAN's step from its k-point to the true top, and the gap of 0.5 eV is DD-RSH-CAM's by our DFT code. These values leave out spin–orbit coupling, which narrows the ground state's gap by 0.18 eV. DD-RSH-CAM's share of exact exchange falls from 100% at short range to 5% at long range, which is the inverse of the crystal's electronic permittivity, and is half way between at 0.4 Å.", "As the Fermi level rises through the gap, the defect's charge seems to go from 0 to −1, then −3. (0/−1) is shallow: no deeper state of its hole was found, and a hydrogen-like model with a calculated band mass of 0.32 free-electron masses binds it by under 0.01 eV. (−1/−3) isn't settled: at a charge of −2, its hole might trap itself in so polar a crystal, and no distortion that would trap it was calculated. Whatever that state's energy, the charges −1 and −3 cross 0.06 eV above the valence-band top and 0.44 eV below the conduction-band bottom. The charge of −1 may not be stable at all, since the state at a charge of −2 may lie lower. No positive state was found to be stable in the gap.", "Counting from the valence-band top, the study from r²SCAN+rVV10's energies, in HSE06's gap of 0.7 eV, has (0/−1) shallow, under 0.01 eV from the valence-band top by a hydrogen-like model; (−1/−3) unsettled at 0.02 eV.", "At a charge of −1, its 3 nearest Se (at first 2.37 to 2.81 Å away) move about 0.1 Å outwards, and its 2 nearest Te (at first 2.87 Å away) move by 0.4 to 0.7 Å inwards, and two Te have formed a bond of 2.89 Å. At a charge of −3, its 3 nearest Se (at first 2.37 to 2.81 Å away) move about 0.05 Å outwards, and its 2 nearest Te (at first 2.87 Å away) move by up to 0.2 Å outwards and 0.6 Å inwards.", "In DD-RSH-CAM some of the charge is in a band at a charge of 0, so that state is left out.", "These further numbers aren't settled. A state at a charge of 0 isn't counted, since some of the charge is in a band. If it is counted, then by DD-RSH-CAM's own states, at 0, −1 and −3, (0/−1) lies 0.26 eV inside the valence band. The energy of so spread a hole depends on the cell. At its one k-point, the perfect crystal's highest filled level lies 0.42 eV below the valence-band top, and the hole gains up to 0.09 eV by exchange with itself.", "The remaining notes are on the crystal's structure and ground state.", "In r²SCAN+rVV10, a gap as narrow as this crystal's is often half the real one, or less."]}, "run_times": {"this_property": ["Our DFT code, r²SCAN DFPT permittivity and Born charges with their ground state (6 atoms, 240 k-points, 1,050-point k-mesh for the density and further k-points of its own for the field's response): 88 s on 16 vCPUs (AMD EPYC).", "Our DFT code, RPA@r²SCAN dielectric matrix at one q-point with its ground state (6 atoms, 3 k-points, 707 empty bands, 150 eV screening cutoff): 6 s on 16 vCPUs (AMD EPYC).", "Our DFT code, DD-RSH-CAM single point (6 atoms, 108 k-points): 77 s on 16 vCPUs (Intel Xeon).", "Our DFT code, DD-RSH-CAM's screened stand-in single point with band energies, 2 runs (6 atoms, 108 k-points): 76 s (bands at 1 k-point) and 1.7 min (bands at 3 k-points) on 16 vCPUs (Intel Xeon).", "Our DFT code, r²SCAN single point, 2 runs (6 atoms): 4 s (60 k-points) and 37 s (240 k-points) on 4 vCPUs.", "Our DFT code, r²SCAN single point with band energies, 4 runs (6 atoms): from 5 s (144 k-points, bands at 33 k-points) to 17 s (144 k-points, bands at 20 k-points) on 4 vCPUs, summing to 43 s.", "Our DFT code, HSE06 single point with band energies, 2 runs (6 atoms, 108 k-points): 50 s (bands at 1 k-point) and 99 s (bands at 3 k-points) on 16 vCPUs.", "Our DFT code, r²SCAN DFPT permittivity and Born charges with their ground state (6 atoms, 60 k-points): 5.1 min on 4 vCPUs (Intel Xeon Platinum 8488C).", "Our DFT code, r²SCAN DFPT Γ-point phonons with their ground state (6 atoms, 60 k-points): 13 min on 4 vCPUs (Intel Xeon 6975P-C).", "pydefect, finite-size charge corrections, 20 runs: 3 to 4 s each on 4 vCPUs (AMD EPYC), summing to 66 s.", "Its runs, timed or not, include those on the perfect crystal, and the semilocal search for the defect's structures."]}}